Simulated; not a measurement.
{"formula": "Yb2Mn12P7", "space_group": "P-6", "property": "electric field gradients and quadrupole couplings", "method": {"name": "r²SCAN", "program": "dft", "known_error": "In our tests on 74 crystals, none a known magnet or with a U, 83 quadrupole couplings lay typically 10% from the measured ones, but small ones can be far off, and in four salts with nearly degenerate d orbitals Fe's Mössbauer splittings were mostly 1.6 to 3 times too large."}, "notes": ["The gradients are for atoms at rest. Vzz is the tensor's principal value of largest size. A coupling is the size of eQVzz/h, for the isotope's tabulated quadrupole moment Q (Stone, IAEA, INDC(NDS)-0833, 2021). A site's number counts its element's sites in the structure's order.", "Spin–orbit coupling is left out, which can move the gradients at and beside Yb. In our tests it moved some heavy elements' by next to nothing, and Bi's in Bi₂Se₃ by over half.", "The remaining notes are on the crystal's structure and ground state.", "r²SCAN binds trivalent Yb too weakly, by about 0.6 eV for each Yb atom beyond its usual error, and divalent YbCl₂ by 0.4, in our tests against measurement. It also puts Yb's filled 4f levels too high, which narrows the gap of a compound of divalent Yb or closes it.", "r²SCAN can give a metal moments that are too large, or that the real one lacks, and can choose the wrong order.", "r²SCAN's large moments on Mn made several metals' volumes over 5% too large in our tests."], "caution": "Some of these results are doubtful; see the notes after them.", "structure": {"cell": {"a": 9.651, "c": 3.676}, "sites": [["Yb", "1a", 0, 0, 0], ["Yb", "1d", "1/3", "2/3", 0.5], ["Mn", "3j", 0.0979, 0.3828, 0], ["Mn", "3j", 0.3921, 0.218, 0], ["Mn", "3k", 0.0516, 0.7657, 0.5], ["Mn", "3k", 0.5363, 0.1049, 0.5], ["P", "1e", "2/3", "1/3", 0], ["P", "3j", 0.0844, 0.6219, 0], ["P", "3k", 0.2481, 0.0448, 0.5]], "relaxed_in": "r²SCAN", "starting_structure": "a calculated one from the Materials Project"}, "values": {"sites": {"Yb1": {"Vzz_1e21_V_per_m2": null}, "Yb2": {"Vzz_1e21_V_per_m2": null}, "Mn1": {"Vzz_1e21_V_per_m2": -1.89, "asymmetry": 0.28, "Vzz_axis": "at right angles to c", "isotope": "55Mn", "quadrupole_coupling_size_MHz": 15.1, "highest_NQR_line_MHz": 4.47}, "Mn2": {"Vzz_1e21_V_per_m2": -2.18, "asymmetry": 0.79, "isotope": "55Mn", "quadrupole_coupling_size_MHz": 17.4, "highest_NQR_line_MHz": 4.75}, "Mn3": {"Vzz_1e21_V_per_m2": 3.87, "asymmetry": 0.16, "Vzz_axis": "at right angles to c", "isotope": "55Mn", "quadrupole_coupling_size_MHz": 30.9, "highest_NQR_line_MHz": 9.22}, "Mn4": {"Vzz_1e21_V_per_m2": -1.29, "asymmetry": 0.37, "Vzz_axis": "at right angles to c", "isotope": "55Mn", "quadrupole_coupling_size_MHz": 10.3, "highest_NQR_line_MHz": 3.0}, "P1": {"Vzz_1e21_V_per_m2": 3.48, "asymmetry": 0.09}, "P2": {"Vzz_1e21_V_per_m2": 1.53, "asymmetry": 0.38}, "P3": {"Vzz_1e21_V_per_m2": 1.55, "asymmetry": 0.64}}}, "ground_state": {"method": "r²SCAN", "program": "dft", "energy_above_hull_meV_per_atom": 0, "magnetic_order": "antiferromagnetic"}, "notes_on_the_results": {"notes": ["In 10²¹ V/m², Vzz comes out as +2.11 (asymmetry 0.79) at Yb1 and +1.34 (asymmetry 0.05) at Yb2. That isn't given as a value, since the f shell may be partly filled, and this calculation can't be relied on for which of its orbitals are filled.", "By Löwdin's projections, Mn1's d orbitals hold 5.81 electrons, and dxy + dx²−y² − (dxz + dyz)/2 − dz² is −0.05, with z along the axis of Vzz; Mn2's d orbitals hold 5.86 electrons, and dxy + dx²−y² − (dxz + dyz)/2 − dz² is −0.07, with z along the axis of Vzz; Mn3's d orbitals hold 5.87 electrons, and dxy + dx²−y² − (dxz + dyz)/2 − dz² is +0.21, with z along the axis of Vzz. These counts move charge from anions to cations, so they compare only between sites with like neighbours, and to about 0.03 electron. A positive imbalance makes Vzz more positive, but uneven p orbitals, which aren't counted, often outweigh it.", "At P1, P2 and P3, a coarser mesh of k-points may change the gradient by up to a quarter, or by 0.04 × 10²¹ V/m² where it is small.", "The gradients are those of the magnetic state, whose order, uneven filling of the orbitals or slight distortion can give a site a gradient or an asymmetry that the structure's symmetry forbids. Where it makes a site's atoms differ, the largest is given. Vzz runs from −1.89 to +1.53 at Mn1, from ±1.04 to 2.18 at Mn2, from +1.33 to +3.87 at Mn3, from −1.29 to +1.23 at Mn4, from −1.01 to +1.53 at P2 and from −1.23 to +1.55 at P3. An NQR line leaves out the hyperfine field of that order, which would split it.", "The remaining notes are on the crystal's structure and ground state.", "A non-collinear magnetic order, of which none was calculated, is likely to be lower.", "In its magnetic order, a distortion strains the crystal by up to 0.3% and shifts atoms by up to 0.03 Å, which is averaged out in the structure that is given.", "Spin–orbit coupling takes the ground state's density of states at the Fermi level from 0.54 to 0.67 per eV per atom."]}, "run_times": {"this_property": ["r²SCAN single point with electric field gradients, 2 runs (42 atoms, spin-polarised): 13 min (96 k-points) and 35 min (168 k-points) on 16 vCPUs.", "r²SCAN single point (42 atoms, 160 k-points, spin-polarised): 53 min on 16 vCPUs (AMD EPYC).", "Together these used 27 vCPU-hours."]}}